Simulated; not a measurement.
{"formula": "CaAu3Bi", "space_group": "Cmcm", "property": "Bader charges", "method": {"name": "r²SCAN, with Bader's analysis of the density", "program": "our DFT code", "known_error": "In our tests on over 100 crystals, our DFT code's and VASP's mean charges of an element differed by 0.01 e in the median, and by about 0.3 e at most, in perchlorates, where our DFT code's match a calculation with all the electrons."}, "notes": ["Sites are numbered by element in the order of the structure's list, and are given only where an element's atoms differ by 0.05 e or more.", "A Bader charge is not an oxidation state: in a salt it's usually smaller, and in an alloy it also counts how the atoms share the space.", "Our own script averages the atoms' charges, and gives any maximum of the density on a bond between two like atoms of a non-metal or metalloid to those atoms.", "Electrons between the atoms, as in an electride, count as an atom's unless the density has a maximum there.", "The values leave out spin–orbit coupling."], "values": {"mean_charges_e": {"Ca": 1.49, "Au": -0.68, "Bi": 0.54}, "charges_of_unlike_sites_e": {"Au1": -0.73, "Au2": -0.72, "Au3": -0.59}, "mean_basin_volumes_Å3": {"Ca": 14.0, "Au": 26.1, "Bi": 24.7}}, "structure": {"cell": {"a": 3.706, "b": 28.177, "c": 4.489}, "sites": [["Ca", "4c", 0, 0.0741, 0.25], ["Au", "4c", 0, 0.3787, 0.25], ["Au", "4c", 0, 0.4735, 0.25], ["Au", "4c", 0, 0.6818, 0.25], ["Bi", "4c", 0, 0.7925, 0.25]], "relaxed_in": "r²SCAN", "starting_structure": "a calculated one from the Alexandria database"}, "ground_state": {"method": "r²SCAN", "program": "our DFT code", "energy_above_hull_meV_per_atom": 81, "magnetic_order": "none"}, "run_times": {"this_property": ["Our DFT code, r²SCAN single point with Bader charges (10 atoms, 495 k-points): 9 s on 16 vCPUs (AMD EPYC)."]}}